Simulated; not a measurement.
{"formula": "Rb2GeF6", "space_group": "P6_3mc", "property": "elastic stiffness", "method": {"name": "r²SCAN, from the stresses under strains of about 1% with the atoms relaxed, at 0 K", "program": "dft", "known_error": "In our tests of r²SCAN on semiconductors and insulators without moments, the bulk modulus was typically 6% from the measured one (167 crystals), and the shear modulus 4%, mostly too high (57)."}, "notes": ["The constants are the independent ones, in Voigt's notation, with x along a and y in the plane of a and b.", "The first three moduli are a polycrystal's, as Hill's means of Reuss's and Voigt's bounds, and they give the sound speeds and the Debye temperature. The hydrostatic bulk modulus is a single crystal's, in the limit of zero pressure. The minimum conductivity is Cahill's estimate of what vibrations alone would carry in the same solid fully disordered, at high temperature, and isn't the crystal's.", "An elastically stable crystal can still have unstable vibrations.", "The remaining notes are on the crystal's structure and ground state.", "The gap of a halide in r²SCAN is typically 25 to 35% too narrow, by our tests."], "structure": {"cell": {"a": 5.928, "c": 9.618}, "sites": [["Rb", "2a", 0, 0, 0], ["Rb", "2b", "1/3", "2/3", 0.2228], ["Ge", "2b", "1/3", "2/3", 0.8402], ["F", "6c", 0.1873, 0.8127, 0.7358], ["F", "6c", 0.4762, 0.5238, 0.9503]], "relaxed_in": "r²SCAN", "starting_structure": "a measured one from the Crystallography Open Database"}, "values": {"bulk_modulus_GPa": 25.4, "shear_modulus_GPa": 12.4, "young_modulus_GPa": 31.9, "poisson_ratio": 0.29, "elastically_stable": true, "elastic_constants_GPa": {"C11": 44.5, "C12": 18.4, "C13": 16.7, "C33": 37.4, "C44": 12.0}, "density_g_per_cm3": 4.06, "hydrostatic_bulk_modulus_GPa": 25.2, "bulk_modulus_bounds_GPa": [25.2, 25.6], "shear_modulus_bounds_GPa": [12.4, 12.4], "universal_anisotropy_index": 0.01, "bulk_over_shear_modulus": 2.05, "young_moduli_along_x_y_z_GPa": [33.8, 33.8, 28.5], "linear_compressibilities_along_x_y_z_per_TPa": [11.5, 11.5, 16.4], "longitudinal_sound_speed_km_per_s": 3.21, "transverse_sound_speed_km_per_s": 1.75, "mean_sound_speed_km_per_s": 1.95, "debye_temperature_K": 229, "minimum_lattice_thermal_conductivity_W_per_m_K": 0.58}, "ground_state": {"method": "r²SCAN", "program": "dft", "energy_above_hull_meV_per_atom": 0, "magnetic_order": "none"}, "run_times": {"this_property": ["r²SCAN relaxation in a fixed cell for the elastic constants, 4 runs (18 atoms, 75 k-points): from 15 s (3 steps) to 44 s (4 steps) on 4 vCPUs (Intel Xeon), summing to 1.9 min.", "r²SCAN relaxation in a fixed cell for the elastic constants (18 atoms, 75 k-points, 4 steps): 3 s on one H100 GPU.", "Together these used 7.5 vCPU-minutes and 3 s of an H100."]}}